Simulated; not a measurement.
{"material": "Fe(110) on LiGaO₂(010) (β-NaFeO₂ structure)", "family": "metal films on oxides and halides", "design": {"metal": "Fe(110)", "substrate": "LiGaO2(010)"}, "interface": "Fe(110) on LiGaO₂(010) (β-NaFeO₂ structure)", "metal_structure": "bcc", "model": "A clean film on a clean face, at 0 K. It is strained to a common cell with at least six of its atoms to a layer, and never to a smaller one or a multiple of that, even where the two lattices match, so it usually meets the face at many different sites. The work of adhesion is the work to part them, or twice the metal's surface energy if that is less. The contact angle follows from it by the Young–Dupré equation.", "method": "r²SCAN+rVV10 with PAW at 450 eV, in the DFT code. The learned potential PET-MAD searched for the face's reconstruction and the film's placing, and DFT relaxed the lowest that it found, with the ceramic's lower half held and the film's outer layers rigid. There is no dipole correction. Each material's crystal and surface energy, and an insulator's band edges, were calculated once beforehand, and aren't among this design's timed runs.", "check_against_measurements": {"summary": "The work of adhesion was compared with published wetting, mostly read at second hand (Harding 1970, Ogino 1973, Li 1992, Gladkikh 2015, and others). Nearly all is of liquid drops, whose works were divided by 0.78, the median ratio of the liquids' measured tensions to the calculated surface energies. On 46 pairs, changes were 0.73 J/m² off, against 0.84 for predicting none, but changes of substrate alone were no better than predicting none, and Fe, Co and Ni on silica came out about 1 J/m² too low. So the least change is supported only for a change of metal. A single contact angle, fitted to all pairs, does better, at 0.60. Pairs that reacted in the laboratory were left out, though some are allowed here, such as Ti on MgO. The angle was not scored, and the height and the barrier are unchecked. Three pairs that were found later, on Y₂O₃ and BaTiO₃, were missed by 0.4 to 0.6 J/m², and leave those figures nearly as they are. Only 16 of the listed crystals were compared, so the rest are unchecked, as are films of Sb, Bi and compounds.", "properties": {"work of adhesion": {"bar": "missed, with an error in a change of 0.73 J/m² where at most 0.45 was allowed, and 73% of signs right where 80% were needed", "least_change_taken_as_resolved": "0.8 J/m²"}}, "failed": {"a work of adhesion's change between two substrates": "an error in a change of 0.68 J/m², against a bar of 0.45 and 0.60 for predicting no change"}}, "warnings": ["PET-MAD has no spin and distorts iron films, so this placing is little better than random. A defect left in the film can lower the work by about 0.25 J/m².", "The pair was screened for reactions by a potential with no spin, which can miss this metal's."], "work_of_adhesion_J_per_m2": 1.89, "work_to_part_J_per_m2": 1.89, "work_to_part_before_sides_relax_J_per_m2": 3.77, "work_to_part_by_PET_MAD_J_per_m2": 2.09, "given_back_as_sides_relax_J_per_m2": {"film": 0.14, "ceramic": 1.75}, "contact_angle_degrees": 110, "metal_surface_energy_J_per_m2": 2.84, "ceramic_surface_energy_mean_of_both_faces_J_per_m2": 1.57, "first_layer_above_highest_ceramic_atom_angstrom": 1.38, "first_layer_to_nearest_ceramic_atom": {"Fe–O": {"least_angstrom": 1.92, "mean_angstrom": 2.49, "film_atoms": 9, "film_atoms_near_the_least": 4, "near_means_within_angstrom": 0.35}, "Fe–Ga": {"least_angstrom": 2.31, "mean_angstrom": 2.87, "film_atoms": 9, "film_atoms_near_the_least": 4, "near_means_within_angstrom": 0.35}, "Fe–Li": {"least_angstrom": 2.49, "mean_angstrom": 3.12, "film_atoms": 9, "film_atoms_near_the_least": 4, "near_means_within_angstrom": 0.35}}, "in_the_top_angstrom_of_a_cell_of_the_bare_face": "2 O, 1 Li and 1 Ga", "area_angstrom2": 53.6, "film_principal_strains": [0.059, -0.0244], "angle_as_laid_between_film_shortest_in_plane_bond_and_face_shortest_repeat_degrees": 28.3, "k_mesh": [5, 3, 1], "electron_barrier_with_HSE06_edges_eV": 1.2, "ceramic_HSE06_gap_on_its_mesh_eV": 5.12, "barrier_range_over_the_middle_atoms_eV": 0.2, "barrier_definition": "The bulk's HSE06 conduction edge, lined up on the electrostatic potential at the slab's middle atoms, less the slab's r²SCAN+rVV10 Fermi level. The range is the span of those atoms' line-ups. That span is between single sites of a thin, relaxed slab, and isn't the mean's error. In 173 test designs the innermost atoms alone moved the mean by at most about 0.25 eV.", "bulk_HSE06_and_r2SCAN_edges_seconds_on_16_CPUs": 58, "crystals": ["LiGaO₂ is indexed in Pna21, with a = 5.373 Å, b = 6.331 Å, c = 4.986 Å, as DFT relaxed it. It started from the Crystallography Open Database's entry 1526802, which PET-MAD relaxed first."], "structure_relaxed_by_PET_MAD": {"cell_angstrom": [[4.986, 0.0, 0.0], [0.0, 10.746, 0.0], [0.0, 0.0, 29.703]], "elements": ["O", "O", "Ga", "Ga", "Li", "Li", "O", "O", "O", "O", "Li", "Li", "Ga", "Ga", "O", "O", "O", "O", "Ga", "Ga", "Li", "Li", "O", "O", "O", "O", "Li", "Li", "Ga", "Ga", "O", "O", "O", "O", "Ga", "Ga", "Li", "Li", "O", "O", "O", "O", "Li", "Li", "Ga", "Ga", "O", "O", "O", "O", "Ga", "Ga", "Li", "Li", "O", "O", "O", "O", "Li", "Li", "Ga", "Ga", "O", "O", "Fe", "Fe", "Fe", "Fe", "Fe", "Fe", "Fe", "Fe", "Fe", "Fe", "Fe", "Fe", "Fe", "Fe", "Fe", "Fe", "Fe", "Fe", "Fe", "Fe", "Fe", "Fe", "Fe", "Fe", "Fe", "Fe", "Fe", "Fe", "Fe", "Fe", "Fe", "Fe", "Fe", "Fe", "Fe", "Fe"], "positions_angstrom": [[0.648, 4.988, 5.5], [0.648, 10.361, 5.5], [4.931, 3.453, 5.855], [4.931, 8.826, 5.855], [2.472, 4.929, 5.558], [2.472, 10.302, 5.558], [3.184, 3.11, 5.654], [3.184, 8.482, 5.654], [0.677, 2.325, 7.083], [0.677, 7.698, 7.083], [0.06, 0.525, 7.061], [0.06, 5.898, 7.061], [2.525, 2.236, 7.132], [2.525, 7.609, 7.132], [3.082, 0.49, 7.204], [3.082, 5.863, 7.204], [3.078, 3.174, 8.642], [3.078, 8.547, 8.642], [2.52, 4.931, 8.702], [2.52, 10.304, 8.702], [0.051, 3.132, 8.771], [0.051, 8.505, 8.771], [0.669, 5.002, 8.779], [0.669, 10.375, 8.779], [3.165, 0.38, 10.229], [3.165, 5.753, 10.229], [2.543, 2.248, 10.294], [2.543, 7.621, 10.294], [0.029, 0.447, 10.305], [0.029, 5.82, 10.305], [0.58, 2.203, 10.372], [0.58, 7.576, 10.372], [0.582, 4.89, 11.823], [0.549, 10.279, 11.842], [0.04, 3.131, 11.885], [0.026, 8.51, 11.866], [2.55, 4.933, 11.871], [2.522, 10.317, 11.864], [3.171, 3.07, 11.978], [3.16, 8.447, 11.937], [0.656, 2.348, 13.463], [0.669, 7.657, 13.384], [-0.043, 0.454, 13.49], [0.086, 5.792, 13.49], [2.51, 2.28, 13.493], [2.518, 7.591, 13.424], [2.976, 0.501, 13.562], [3.097, 5.845, 13.556], [3.106, 3.176, 15.031], [3.046, 8.58, 14.908], [2.607, 4.956, 15.097], [2.35, 10.274, 14.989], [0.085, 3.182, 15.17], [0.007, 8.367, 15.057], [0.765, 5.002, 15.23], [0.509, 10.305, 15.153], [2.991, 0.348, 16.527], [3.343, 5.952, 16.481], [2.596, 2.195, 16.557], [2.54, 7.648, 16.422], [4.798, -0.216, 16.836], [5.249, 5.796, 16.835], [0.708, 2.712, 17.351], [0.723, 7.621, 16.731], [5.88, 7.669, 18.641], [3.302, 6.047, 18.445], [6.256, 5.261, 19.022], [5.223, 9.964, 19.0], [3.366, 8.479, 18.744], [5.094, 12.227, 18.604], [7.543, 10.771, 18.483], [4.548, 14.476, 18.569], [6.932, 13.696, 18.809], [7.468, 7.053, 20.39], [4.894, 6.161, 20.366], [3.041, 4.664, 20.309], [6.926, 9.386, 20.327], [4.61, 8.422, 20.541], [6.483, 11.878, 20.364], [3.85, 10.882, 20.44], [5.684, 14.329, 20.592], [3.652, 13.157, 20.301], [5.801, 7.336, 22.185], [3.585, 6.142, 22.185], [6.355, 4.948, 22.185], [5.247, 9.724, 22.185], [3.031, 8.53, 22.185], [4.693, 12.112, 22.185], [7.463, 10.918, 22.185], [4.139, 14.5, 22.185], [6.909, 13.306, 22.185], [7.186, 6.738, 24.203], [4.97, 5.544, 24.203], [2.754, 4.35, 24.203], [6.632, 9.126, 24.203], [4.416, 7.932, 24.203], [6.078, 11.514, 24.203], [3.862, 10.32, 24.203], [5.524, 13.902, 24.203], [3.308, 12.708, 24.203]]}, "structure_relaxed_by_DFT": {"cell_angstrom": [[4.986, 0.0, 0.0], [0.0, 10.746, 0.0], [0.0, 0.0, 29.703]], "elements": ["O", "O", "Ga", "Ga", "Li", "Li", "O", "O", "O", "O", "Li", "Li", "Ga", "Ga", "O", "O", "O", "O", "Ga", "Ga", "Li", "Li", "O", "O", "O", "O", "Li", "Li", "Ga", "Ga", "O", "O", "O", "O", "Ga", "Ga", "Li", "Li", "O", "O", "O", "O", "Li", "Li", "Ga", "Ga", "O", "O", "O", "O", "Ga", "Ga", "Li", "Li", "O", "O", "O", "O", "Li", "Li", "Ga", "Ga", "O", "O", "Fe", "Fe", "Fe", "Fe", "Fe", "Fe", "Fe", "Fe", "Fe", "Fe", "Fe", "Fe", "Fe", "Fe", "Fe", "Fe", "Fe", "Fe", "Fe", "Fe", "Fe", "Fe", "Fe", "Fe", "Fe", "Fe", "Fe", "Fe", "Fe", "Fe", "Fe", "Fe", "Fe", "Fe", "Fe", "Fe"], "positions_angstrom": [[0.648, 4.988, 5.5], [0.648, 10.361, 5.5], [4.931, 3.453, 5.855], [4.931, 8.826, 5.855], [2.472, 4.929, 5.558], [2.472, 10.302, 5.558], [3.184, 3.11, 5.654], [3.184, 8.482, 5.654], [0.677, 2.325, 7.083], [0.677, 7.698, 7.083], [0.06, 0.525, 7.061], [0.06, 5.898, 7.061], [2.525, 2.236, 7.132], [2.525, 7.609, 7.132], [3.082, 0.49, 7.204], [3.082, 5.863, 7.204], [3.078, 3.174, 8.642], [3.078, 8.547, 8.642], [2.52, 4.931, 8.702], [2.52, 10.304, 8.702], [0.051, 3.132, 8.771], [0.051, 8.505, 8.771], [0.669, 5.002, 8.779], [0.669, 10.375, 8.779], [3.165, 0.38, 10.229], [3.165, 5.753, 10.229], [2.543, 2.248, 10.294], [2.543, 7.621, 10.294], [0.029, 0.447, 10.305], [0.029, 5.82, 10.305], [0.58, 2.203, 10.372], [0.58, 7.576, 10.372], [0.58, 4.881, 11.807], [0.561, 10.267, 11.821], [0.03, 3.127, 11.89], [0.022, 8.506, 11.87], [2.544, 4.927, 11.878], [2.527, 10.303, 11.871], [3.164, 3.062, 11.954], [3.159, 8.433, 11.934], [0.654, 2.311, 13.436], [0.672, 7.648, 13.369], [-0.017, 0.438, 13.486], [0.062, 5.776, 13.482], [2.507, 2.245, 13.462], [2.519, 7.585, 13.436], [3.007, 0.478, 13.534], [3.077, 5.836, 13.544], [3.088, 3.152, 14.98], [3.08, 8.567, 14.91], [2.551, 4.92, 15.067], [2.416, 10.279, 15.005], [0.049, 3.099, 15.206], [0.043, 8.385, 15.031], [0.703, 4.919, 15.142], [0.57, 10.32, 15.13], [3.073, 0.388, 16.515], [3.245, 5.822, 16.522], [2.5, 2.204, 16.463], [2.592, 7.575, 16.413], [4.879, -0.219, 16.842], [5.135, 5.72, 16.726], [0.73, 2.658, 17.387], [0.726, 7.511, 16.608], [5.836, 7.648, 18.521], [3.64, 6.333, 18.76], [6.45, 5.184, 18.824], [5.348, 9.954, 19.029], [3.133, 8.754, 18.936], [4.738, 12.328, 18.741], [7.545, 11.096, 18.573], [4.29, 14.677, 18.701], [6.998, 13.524, 18.839], [7.273, 6.954, 20.722], [5.069, 5.771, 20.718], [2.878, 4.56, 20.727], [6.745, 9.328, 20.802], [4.536, 8.137, 20.772], [6.197, 11.738, 20.744], [3.914, 10.575, 20.775], [5.616, 14.134, 20.761], [3.411, 12.936, 20.745], [5.898, 7.55, 22.737], [3.681, 6.356, 22.737], [6.452, 5.162, 22.737], [5.344, 9.938, 22.737], [3.127, 8.744, 22.737], [4.79, 12.326, 22.737], [7.56, 11.132, 22.737], [4.236, 14.714, 22.737], [7.006, 13.52, 22.737], [7.283, 6.953, 24.755], [5.066, 5.759, 24.755], [2.85, 4.565, 24.755], [6.729, 9.341, 24.755], [4.512, 8.147, 24.755], [6.175, 11.729, 24.755], [3.958, 10.535, 24.755], [5.62, 14.117, 24.755], [3.404, 12.923, 24.755]]}, "notes_on_the_results": {"warnings": ["The ceramic's top, from which the height is taken, is at its highest O, and 0.71 Å above the bare face's. Of the atoms in its outer 1 Å, 1 of 4 O has risen by 0.71 Å, 2 of 2 Ga have risen by 0.40 to 0.52 Å and 2 of 2 Li have sunk by 0.16 to 0.21 Å. The rest have kept their heights within 0.1 Å."]}, "run_times": ["search of a film's placings with PET-MAD (100 atoms): 112 s on 16 vCPUs (AMD EPYC).", "r²SCAN+rVV10 relaxation of a slab, 5 runs (36 to 100 atoms): 31 to 1,450 s each on 16 vCPUs (AMD EPYC, Intel Xeon).", "r²SCAN+rVV10 levels of a slab (100 atoms): 134 s on 16 vCPUs (AMD EPYC)."]}